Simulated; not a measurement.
{"formula": "Mg3PdAu2Ga3", "space_group": "P-62m", "property": "Mössbauer parameters", "of": {"nucleus": "197Au"}, "method": {"name": "r²SCAN", "program": "dft", "known_error": "Those of linear gold(I) were 11 to 38% too small, and those of square-planar gold(III) up to 1.9 mm/s off, most of all where the measured one is near zero."}, "notes": ["Spin–orbit coupling is left out, which can move the gradients at and beside Au. In our tests it moved some heavy elements' by next to nothing, and Bi's in Bi₂Se₃ by over half.", "The line was fitted to shifts from −1.47 to +2.45 mm/s, so one outside that range may be further off."], "values": {"sites": {"Au": {"isomer_shift_mm_per_s": null, "quadrupole_splitting_mm_per_s": 2.69, "Vzz_1e21_V_per_m2": 25.4, "asymmetry": 0, "Vzz_axis": "along c"}}}, "structure": {"cell": {"a": 7.364, "c": 3.284}, "sites": [["Mg", "3f", 0.381, 0, 0], ["Pd", "1a", 0, 0, 0], ["Au", "2d", "1/3", "2/3", 0.5], ["Ga", "3g", 0.7251, 0, 0.5]], "relaxed_in": "r²SCAN", "starting_structure": "a calculated one from the Open Quantum Materials Database"}, "ground_state": {"method": "r²SCAN", "program": "dft", "energy_above_hull_meV_per_atom": 0, "magnetic_order": "none"}, "notes_on_the_results": {"notes": ["The parameters are for atoms at rest. Velocities are for the γ ray of 77.3 keV. The splitting has the sign of eQVzz, for the ground level's tabulated quadrupole moment Q of +547 mb (Stone, IAEA, INDC(NDS)-0833, 2021).", "At Au the isomer shift comes out as +4.77 mm/s.", "By Löwdin's projections in the DFT code, Au's d orbitals hold 9.71 electrons, and dxy + dx²−y² − (dxz + dyz)/2 − dz² is −0.07, with z along the axis of Vzz. These counts move charge from anions to cations, so they compare only between sites with like neighbours, and to about 0.03 electron. A positive imbalance makes Vzz more positive, but uneven p orbitals, which aren't counted, often outweigh it.", "The isomer shift is against a source in Pt, from the density at the nucleus by a straight line that is fitted to the measured shifts of 12 sites. It misses those by nearly a fifth of their range, so the shift isn't given as a value."]}, "run_times": {"this_property": ["r²SCAN single point with electric field gradients (9 atoms, 3,025 k-points): 1.7 min on 4 vCPUs (Intel Xeon).", "r²SCAN single point with electric field gradients on a coarser k-mesh as a check (9 atoms, 1,539 k-points): 52 s on 4 vCPUs (Intel Xeon).", "r²SCAN single point (9 atoms, 735 k-points): 19 s on 4 vCPUs (AMD EPYC).", "Together these used 12 vCPU-minutes."]}}